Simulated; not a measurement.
{"material": "amorphous SiO₂/largely crystalline HfO₂ with an oxide layer of 75% Li and 25% Th", "family": "dipole layers between amorphous silica and largely crystalline hafnia", "design": {"dopant": "Th", "codopant": "Li", "share": 75}, "added_cations_1e14_per_cm2": {"Li": 5.44, "Th": 1.81}, "method": "Learned potentials made this structure. NEP89 quenched the two films, and PET-MAD relaxed them, and then, with every mass set to 25 u, melted the middle of the stack at 5000 K, held it at 3200 K for 4.5 ps, cooled it to 1400 K in 9 ps and then to 100 K, and relaxed it. r²SCAN at 500 eV (PAW, Γ point, dipole correction) then relaxed it for up to 12 steps, towards 0.12 eV/Å. Atoms tagged 0 stayed where the potentials put them, and those tagged 2 moved as one body. The undoped stacks' and crystalline oxides' values were calculated beforehand in the DFT code, with the same PAW files. A threshold shift is the vacuum step of a blank, which is the same stack with a layer of HfO₂, less this stack's.", "check_against_measurements": "This method missed its check: for six elements, differences between mean shifts were 0.32 V off, where 0.25 was allowed and predicting no change gives 0.44. That supports a large change's direction, and not its size. The other quantities are unchecked. No measured shift was compared for Li. No measured shift was compared for Th.", "limits": "There is no silicon channel, gate metal or fixed charge, and the layer was put at the interface by hand. The potentials have no explicit long-range electrostatics. PET-MAD's energies favour large dipoles more than r²SCAN's do, so it probably exaggerates differences between layers. The slab's free faces can set its gap. The melt's height is fixed by an assumed volume for each oxide, which the added thickness mostly repeats.", "note": "This is one small glass. Its step scatters from glass to glass by 0.6 to 1.2 V, depending on the layer, so only the mean of many is a prediction. A state's shares are as the DFT code divides it among the atoms, and another division would give other shares.", "zero_of_the_shifts": "The blank only adds HfO₂ to HfO₂, which should shift nothing, yet its vacuum step lies 0.26 ± 0.05 V from that of the stack with no layer, for an unknown cause. So the zero of these shifts is unsure by about that much, and those from the blank were mostly more negative than the measured ones.", "threshold_shift_of_all_cells_V": {"mean": -0.895, "standard_error": 0.072, "cells": 128, "mean_from_the_stack_with_no_layer": -0.631}, "r2SCAN": {"vacuum_step_hafnia_less_silica_eV": -1.05, "slab_gap_eV": 4.472, "highest_filled_state_shares": {"O": 0.95, "Si": 0.0, "Hf": 0.05, "Li": 0.0, "Th": 0.0}, "lowest_empty_state_shares": {"O": 0.46, "Si": 0.01, "Hf": 0.49, "Li": 0.01, "Th": 0.03}, "threshold_shift_V": 0.099, "largest_force_left_eV_per_angstrom": 0.105, "dopants": {"Li": {"effective_coordination_number": 3.29, "oxygen_bond_angstrom": 1.92, "share_of_its_oxygens_on_Si": 0.42, "share_of_its_oxygens_on_Hf": 0.79}, "Th": {"effective_coordination_number": 6.05, "oxygen_bond_angstrom": 2.353, "share_of_its_oxygens_on_Si": 0.31, "share_of_its_oxygens_on_Hf": 0.85}}, "Si_O_Si_bridges": 40, "oxygens_on_one_Si": 15, "O_O_bonds": 0}, "structure_from_the_learned_potentials": {"cell_angstrom": [10.5, 10.5, 28.0], "elements": "O O O O Si O O Si O O O Si O O Si O O Si O O O O O O O O O O Si O Si O Si O O Si O Si O O O O Si O Si O O Si O O Si Si Si O O Si O O O O O Si Si O Si Si O Si Si Si O O O O O O O O O O Hf Hf Hf Hf Hf O Hf O O Hf Hf O O O O O O O O Hf O O O Hf Hf O Hf O O Hf Hf O Hf O O Hf O O O O O O Hf O O Hf Hf Hf O O Hf Hf Hf O Hf O O O O O O O O O O O O O Li O Li O Li O Li Th Li Th Li", "tags": "010000101011000010001100101101100111011101101010101010001111111000110110212121212221211122121222221122121221111222212111122112112111222211111221111111111111111", "positions_angstrom": [[1.927, 1.31, 7.683], [9.52, 9.08, 15.101], [3.949, 4.829, 5.912], [0.362, 1.265, 5.562], [1.901, 1.433, 6.05], [4.692, 8.739, 5.428], [8.82, 6.639, 14.858], [2.369, 4.428, 6.042], [8.246, 10.27, 12.912], [0.579, 6.617, 7.486], [2.014, 6.442, 11.1], [6.125, 4.944, 11.916], [9.398, 4.539, 7.263], [5.057, 4.369, 8.113], [8.849, 8.543, 6.108], [2.846, 0.21, 5.536], [0.358, 9.539, 12.1], [0.757, 1.27, 8.8], [10.086, 7.746, 5.386], [2.122, 8.178, 5.907], [10.416, 7.992, 9.825], [1.102, 6.084, 16.768], [7.41, 8.107, 5.475], [7.438, 3.297, 8.488], [5.146, 2.511, 9.915], [5.612, 6.641, 6.722], [4.933, 7.956, 9.637], [3.794, 8.157, 12.03], [5.364, 5.053, 6.682], [0.988, 4.13, 11.873], [3.358, 1.23, 13.191], [6.166, 9.104, 7.546], [8.04, 3.655, 7.011], [2.389, 2.044, 12.151], [0.112, 5.177, 9.608], [8.872, 7.942, 9.273], [9.86, 1.13, 7.995], [10.478, 9.429, 10.572], [4.503, 0.776, 12.055], [0.802, 2.392, 9.964], [2.357, 2.89, 5.488], [8.746, 9.607, 10.347], [8.356, 8.016, 15.555], [6.804, 4.389, 6.201], [0.966, 2.533, 11.604], [1.598, 4.3, 7.498], [6.392, 8.95, 11.612], [5.981, 8.136, 6.238], [6.916, 0.952, 11.004], [1.528, 5.65, 5.287], [5.319, 1.113, 10.697], [9.491, 1.085, 6.408], [6.033, 3.675, 9.221], [8.904, 10.156, 5.956], [3.611, 9.394, 7.734], [0.962, 7.053, 5.968], [5.017, 3.953, 12.463], [10.143, 6.174, 12.195], [7.881, 7.009, 9.98], [0.874, 10.386, 9.657], [6.54, 4.622, 10.403], [7.552, 10.063, 11.494], [5.226, 7.893, 11.228], [8.875, 8.168, 7.682], [4.966, 9.235, 8.625], [0.256, 5.11, 8.001], [5.62, 6.487, 11.869], [0.639, 5.543, 11.107], [3.306, 9.262, 6.134], [2.717, 6.991, 12.469], [4.996, 0.021, 9.559], [8.444, 2.309, 6.188], [2.6, 6.632, 22.651], [2.622, 0.213, 18.995], [2.596, 1.382, 22.654], [4.529, 0.152, 16.939], [6.098, 9.072, 22.709], [8.477, 8.117, 17.238], [4.345, 1.422, 20.699], [6.128, 7.879, 18.622], [9.598, 5.26, 21.179], [4.348, 2.675, 22.283], [0.849, 7.924, 22.281], [9.993, 0.206, 13.645], [7.847, 7.925, 22.281], [2.92, 2.67, 18.239], [0.894, 6.982, 18.575], [9.772, 0.486, 18.873], [7.847, 1.424, 20.699], [0.848, 2.674, 22.282], [1.047, 1.611, 18.594], [2.599, 9.072, 22.713], [3.131, 5.713, 13.353], [0.85, 4.146, 20.893], [0.844, 1.423, 20.697], [2.598, 3.823, 22.711], [9.597, 6.629, 22.651], [7.845, 6.674, 20.696], [4.168, 5.129, 17.237], [2.168, 4.334, 17.302], [6.096, 6.631, 22.651], [9.598, 3.82, 22.704], [1.049, 0.608, 16.849], [2.6, 0.01, 21.184], [9.631, 10.189, 16.981], [6.098, 1.382, 22.654], [6.098, 5.261, 21.18], [4.432, 7.971, 16.728], [9.635, 5.957, 19.027], [7.788, 6.618, 18.544], [4.458, 1.358, 18.612], [7.848, 9.397, 20.893], [6.098, 0.011, 21.184], [9.599, 9.069, 22.705], [6.099, 3.822, 22.708], [6.009, 4.24, 17.163], [4.346, 6.672, 20.694], [6.121, 5.383, 19.007], [5.979, 0.028, 19.08], [7.578, 5.499, 16.886], [7.647, 0.172, 16.999], [4.348, 4.145, 20.894], [4.348, 7.923, 22.281], [0.476, 3.262, 17.645], [2.502, 0.092, 13.965], [7.848, 2.675, 22.282], [6.125, 9.377, 17.267], [7.837, 4.759, 14.813], [4.348, 9.395, 20.895], [2.432, 5.513, 19.042], [4.318, 6.771, 18.497], [4.084, 4.164, 14.203], [9.6, 0.01, 21.182], [0.852, 9.397, 20.895], [2.598, 5.26, 21.181], [7.848, 4.147, 20.892], [9.715, 4.147, 14.759], [7.456, 4.953, 12.839], [5.918, 2.627, 18.26], [0.505, 8.685, 17.562], [4.051, 2.19, 14.285], [9.598, 1.378, 22.654], [0.847, 6.671, 20.697], [2.725, 7.999, 18.637], [2.249, 4.157, 15.289], [5.6, 5.112, 15.092], [7.116, 3.172, 15.785], [1.723, 7.689, 13.554], [7.51, 1.291, 18.758], [6.787, 8.39, 15.417], [5.379, 7.079, 15.305], [10.328, 1.763, 12.447], [2.111, 9.332, 12.768], [9.545, 1.114, 15.364], [7.665, 1.459, 15.635], [2.593, 9.436, 16.812], [8.399, 6.222, 11.606], [0.634, 5.789, 14.414], [10.324, 2.752, 15.867]]}, "structure_after_r2SCAN": {"cell_angstrom": [10.5, 10.5, 28.0], "elements": "O O O O Si O O Si O O O Si O O Si O O Si O O O O O O O O O O Si O Si O Si O O Si O Si O O O O Si O Si O O Si O O Si Si Si O O Si O O O O O Si Si O Si Si O Si Si Si O O O O O O O O O O Hf Hf Hf Hf Hf O Hf O O Hf Hf O O O O O O O O Hf O O O Hf Hf O Hf O O Hf Hf O Hf O O Hf O O O O O O Hf O O Hf Hf Hf O O Hf Hf Hf O Hf O O O O O O O O O O O O O Li O Li O Li O Li Th Li Th Li", "tags": "010000101011000010001100101101100111011101101010101010001111111000110110212121212221211122121222221122121221111222212111122112112111222211111221111111111111111", "positions_angstrom": [[1.927, 1.31, 7.683], [9.773, 9.04, 14.89], [3.949, 4.829, 5.912], [0.362, 1.265, 5.562], [1.901, 1.433, 6.05], [4.692, 8.739, 5.428], [8.964, 6.6, 14.633], [2.369, 4.428, 6.042], [8.536, 10.385, 12.807], [0.579, 6.617, 7.486], [2.14, 6.558, 11.077], [6.262, 4.98, 11.838], [9.398, 4.539, 7.263], [5.057, 4.369, 8.113], [8.849, 8.543, 6.108], [2.846, 0.21, 5.536], [0.51, 9.42, 12.017], [0.757, 1.27, 8.8], [10.086, 7.746, 5.386], [2.122, 8.178, 5.907], [10.483, 7.992, 9.73], [1.308, 6.035, 16.552], [7.41, 8.107, 5.475], [7.438, 3.297, 8.488], [5.193, 2.522, 9.925], [5.612, 6.641, 6.722], [5.035, 7.968, 9.651], [3.979, 8.223, 12.011], [5.364, 5.053, 6.682], [1.042, 4.274, 11.81], [3.35, 1.373, 13.017], [6.166, 9.104, 7.546], [8.04, 3.655, 7.011], [2.576, 2.317, 11.941], [0.152, 5.242, 9.598], [8.904, 7.988, 9.273], [9.86, 1.13, 7.995], [10.565, 9.399, 10.517], [4.493, 0.742, 11.988], [0.832, 2.476, 9.871], [2.357, 2.89, 5.488], [8.84, 9.621, 10.282], [8.561, 8.012, 15.288], [6.804, 4.389, 6.201], [1.08, 2.688, 11.482], [1.598, 4.3, 7.498], [6.553, 9.007, 11.62], [5.981, 8.136, 6.238], [6.971, 0.978, 10.999], [1.528, 5.65, 5.287], [5.377, 1.113, 10.673], [9.491, 1.085, 6.408], [6.036, 3.688, 9.204], [8.904, 10.156, 5.956], [3.611, 9.394, 7.734], [0.962, 7.053, 5.968], [5.187, 3.953, 12.398], [10.269, 6.357, 12.127], [7.926, 7.062, 10.007], [0.942, 10.417, 9.658], [6.496, 4.762, 10.278], [7.706, 10.133, 11.49], [5.416, 7.928, 11.227], [8.875, 8.168, 7.682], [4.966, 9.235, 8.625], [0.256, 5.11, 8.001], [5.804, 6.546, 11.942], [0.736, 5.695, 11.044], [3.306, 9.262, 6.134], [2.912, 7.053, 12.442], [5.047, 0.037, 9.525], [8.444, 2.309, 6.188], [2.834, 6.595, 22.38], [2.86, 0.144, 18.746], [2.83, 1.346, 22.383], [4.723, 0.061, 16.672], [6.332, 9.036, 22.439], [8.655, 8.065, 16.975], [4.579, 1.386, 20.429], [6.342, 7.806, 18.34], [9.833, 5.224, 20.908], [4.582, 2.639, 22.013], [1.084, 7.888, 22.01], [10.386, 0.258, 13.522], [8.081, 7.888, 22.01], [3.142, 2.585, 17.949], [1.104, 6.924, 18.346], [9.995, 0.429, 18.643], [8.082, 1.388, 20.428], [1.083, 2.638, 22.011], [1.287, 1.536, 18.338], [2.833, 9.036, 22.442], [3.348, 5.741, 13.248], [1.084, 4.11, 20.622], [1.078, 1.387, 20.427], [2.833, 3.787, 22.44], [9.831, 6.592, 22.381], [8.08, 6.638, 20.426], [4.375, 4.987, 16.929], [2.361, 4.257, 17.077], [6.331, 6.595, 22.38], [9.833, 3.784, 22.434], [1.283, 0.504, 16.617], [2.835, -0.026, 20.914], [9.828, 10.145, 16.771], [6.332, 1.346, 22.383], [6.332, 5.224, 20.91], [4.645, 7.861, 16.449], [9.859, 5.905, 18.771], [8.01, 6.554, 18.272], [4.68, 1.281, 18.342], [8.082, 9.361, 20.623], [6.332, -0.025, 20.913], [9.833, 9.032, 22.434], [6.333, 3.786, 22.437], [6.249, 4.154, 16.928], [4.58, 6.636, 20.424], [6.323, 5.334, 18.735], [6.2, -0.04, 18.808], [7.868, 5.349, 16.687], [7.85, 0.121, 16.748], [4.582, 4.109, 20.623], [4.582, 7.886, 22.01], [0.677, 3.199, 17.438], [2.248, 0.332, 13.642], [8.083, 2.639, 22.011], [6.335, 9.321, 16.999], [8.039, 4.687, 14.595], [4.582, 9.359, 20.624], [2.674, 5.452, 18.776], [4.55, 6.681, 18.198], [4.267, 4.195, 14.126], [9.834, -0.026, 20.911], [1.086, 9.36, 20.624], [2.833, 5.224, 20.91], [8.082, 4.111, 20.622], [9.921, 4.119, 14.559], [7.674, 4.896, 12.62], [6.146, 2.552, 18.026], [0.692, 8.61, 17.361], [4.099, 2.196, 14.175], [9.833, 1.342, 22.383], [1.081, 6.635, 20.426], [2.961, 7.922, 18.379], [2.368, 4.133, 15.069], [5.871, 5.15, 14.878], [7.262, 3.084, 15.497], [1.996, 7.77, 13.58], [7.706, 1.247, 18.485], [7.002, 8.412, 15.12], [5.611, 7.095, 14.945], [10.527, 1.838, 12.337], [2.32, 9.38, 12.57], [9.788, 1.102, 15.218], [7.883, 1.374, 15.322], [2.788, 9.317, 16.603], [8.516, 6.332, 11.616], [0.791, 5.791, 14.274], [10.52, 2.758, 15.674]]}, "run_times": ["melt and quench of 2 cells with the learned potential PET-MAD, 64 runs (159 atoms): 2,558 to 6,768 s each on 4 vCPUs (AMD EPYC, Intel Xeon).", "r²SCAN relaxation, 128 runs (159 atoms): 116 to 1,027 s each on 16 vCPUs (AMD EPYC, Intel Xeon).", "HSE06 single point, 4 runs (159 atoms): 545 to 753 s each on 16 vCPUs (Intel Xeon)."]}